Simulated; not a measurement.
{"formula": "CrPd8Pt2", "space_group": "C2/m", "property": "magnetocrystalline anisotropy and orbital moments", "method": {"name": "r²SCAN with spin–orbit coupling, in the projected form, by second variation, summed by tetrahedra", "program": "dft", "known_error": "On 20 ferromagnetic metals in our tests, given their measured structures and orders, it had the measured easy direction for 16 and the anisotropy constant within a factor of two for 10, but another order can reverse its sign. r²SCAN has no unique form for spins that can tilt. On 60 random magnets with small cells, in the DFT code but with smearing, older PAW data and coarser k-meshes, the spin–orbit part in its multicollinear form, which we trust less, differed from the projected form's by a median of 21%, and had the other sign for 6. In the projected form, second variation came within 10% of self-consistent runs for 56 of the 58 of those that had both."}, "notes": ["The anisotropy is for 0 K, and includes the dipolar energy. We haven't tested the orbital moments against measurements.", "An element's sites are numbered as they come in the structure.", "The remaining notes are on the crystal's structure and ground state.", "r²SCAN puts the magnetic metals Cr, Fe and Co too low in energy beside many of their compounds, so one that has been made can seem unstable, most of all where that element is among its competing phases.", "r²SCAN can give a metal moments that are too large, or that the real one lacks, and can choose the wrong order."], "caution": "Some of these results are doubtful; see the notes after them.", "structure": {"cell": {"a": 14.104, "b": 3.903, "c": 6.15, "beta": 104.74}, "sites": [["Cr", "2a", 0, 0, 0], ["Pd", "4i", 0.0898, 0, 0.4493], ["Pd", "4i", 0.1805, 0, 0.9077], ["Pd", "4i", 0.3653, 0, 0.822], ["Pd", "4i", 0.4554, 0, 0.2686], ["Pt", "4i", 0.2735, 0, 0.3656]], "relaxed_in": "r²SCAN", "starting_structure": "a calculated one from the Alexandria database"}, "values": {"anisotropy_constant_MJ_per_m3": 0.11, "anisotropy_energy_meV_per_magnetic_atom": 0.11, "easy_axis": "[−0.18 0 1]", "hard_axis": "[0.73 0 1]", "direction_is_clear_of_the_k_point_error": false, "spin_magnetisation_T": 0.11, "orbital_moments_μB": {"spins along [−0.18 0 1]": {"Cr": 0.035, "Pd1": 0.006, "Pd2": 0.009, "Pd3": 0.015, "Pd4": 0.034, "Pt": 0.132}, "spins along b": {"Cr": 0.035, "Pd1": 0.015, "Pd2": 0.01, "Pd3": 0.017, "Pd4": 0.024, "Pt": 0.123}}}, "ground_state": {"method": "r²SCAN", "program": "dft", "energy_above_hull_meV_per_atom": 37, "magnetic_order": "ferromagnetic"}, "notes_on_the_results": {"notes": ["Spin–orbit coupling is added to the collinear state by second variation. In r²SCAN the spin moments within atomic spheres are Cr 3.22, Pd1 −0.21, Pd2 −0.16, Pd3 −0.17, Pd4 −0.19, Pt −0.26 μB.", "The easiest direction comes out as [−0.18 0 1]. Spins along b cost 0.111 meV per magnetic atom more, and along [0.73 0 1], the hardest, 2.514. The barrier between the first two is K = 0.109 MJ/m³, to within about 0.168 from the k-points and how they are summed. K is too near its error, so which direction is easier isn't settled.", "In meV per magnetic atom, the energy along b less that along [−0.18 0 1] is made of +0.48 from spin–orbit coupling in second variation with smearing, −0.34 from removing the smearing and −0.03 from the dipolar fields between the atoms (without a sample's shape). Half the change in each element's spin–orbit energy is Cr +0.07, Pd −0.58, Pt +0.55. That splits what two elements cause together equally between them, and would add up to the first part if second order were exact. Here the shares add up to +0.04, which is far from it, so they are at best a rough guide to which element causes the anisotropy.", "Orbital moments are means over a site's atoms, projected on orthogonalised (Löwdin) atomic orbitals, in second variation, and positive where parallel to the atom's spin.", "The anisotropy field 2|K|/M would be 2.48 T and the hardness 3.34, but no field, magnetic hardness or energy product is given as a value, since K's sign isn't settled.", "The elements' parts nearly cancel, so second variation may be far off a self-consistent result.", "The dipolar part is summed over the spin density of the run without spin–orbit coupling. It leaves out each atom's field on itself, taking an atom to be all the points that lie nearest to it.", "In its projected form, r²SCAN sees the spin density only along the direction that is being tested, so a tilt of the spins away from that direction has no exchange field.", "The finest k-mesh has 6,075 points. The directions' energies are summed on it by tetrahedra, which have no smearing but converge more slowly with the k-mesh. The density, the spin and orbital moments and the elements' shares have a Gaussian smearing of 0.1 eV. The PAW data and the cutoff, of 627 eV, are the defaults of the DFT code."]}, "run_times": {"this_property": ["r²SCAN single point (11 atoms, 225 k-points, spin-polarised): 38 s on 8 vCPUs (Intel Xeon).", "NumPy and SciPy, dipolar sum over the spin density: 4 s on 8 vCPUs (Intel Xeon).", "r²SCAN single point with force-theorem magnetic anisotropy, continued from the converged state, 2 runs (11 atoms, 225 k-points, spin-polarised): 6.0 min (1,800-point k-mesh for the non-self-consistent bands) and 16 min (6,075-point k-mesh for the non-self-consistent bands) on 8 vCPUs (Intel Xeon).", "Together these used 3.0 vCPU-hours."]}}